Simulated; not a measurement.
{"formula": "Ta6Ga5", "space_group": "P6_3/mmc", "property": "Bader charges", "method": {"name": "r²SCAN, with Bader's analysis of the density", "program": "our DFT code", "known_error": "In our tests on over 100 crystals, our DFT code's and VASP's mean charges of an element differed by 0.01 e in the median, and by about 0.3 e at most, in perchlorates, where our DFT code's match a calculation with all the electrons."}, "notes": ["Sites are numbered by element in the order of the structure's list, and are given only where an element's atoms differ by 0.05 e or more.", "A Bader charge is not an oxidation state: in a salt it's usually smaller, and in an alloy it also counts how the atoms share the space.", "Our own script averages the atoms' charges, and gives any maximum of the density on a bond between two like atoms of a non-metal or metalloid to those atoms.", "Electrons between the atoms, as in an electride, count as an atom's unless the density has a maximum there.", "The values leave out spin–orbit coupling."], "structure": {"cell": {"a": 8.882, "c": 5.442}, "sites": [["Ta", "6g", 0.5, 0, 0], ["Ta", "6h", 0.1527, 0.3054, 0.25], ["Ga", "2a", 0, 0, 0], ["Ga", "2c", "1/3", "2/3", 0.25], ["Ga", "6h", 0.7944, 0.5888, 0.25]], "relaxed_in": "r²SCAN", "starting_structure": "a calculated one from the Materials Project"}, "values": {"mean_charges_e": {"Ta": 0.59, "Ga": -0.7}, "charges_of_unlike_sites_e": {"Ta1": 0.46, "Ta2": 0.71, "Ga1": -0.88, "Ga2": -0.47, "Ga3": -0.72}, "mean_basin_volumes_Å3": {"Ta": 16.5, "Ga": 17.4}}, "ground_state": {"method": "r²SCAN", "program": "our DFT code", "energy_above_hull_meV_per_atom": 82, "magnetic_order": "none"}, "run_times": {"this_property": ["Our DFT code, r²SCAN single point with Bader charges (22 atoms, 324 k-points): 31 s on 16 vCPUs (AMD EPYC)."]}}